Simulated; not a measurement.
{"formula": "CsYGe2Cl8", "space_group": "P-1", "property": "effective masses", "method": {"name": "r²SCAN+rVV10 without spin–orbit coupling or phonons, as the bare bands' conductivity masses, averaged over each edge's carriers at 300 K", "program": "The DFT code and BoltzTraP2 26.3.1", "known_error": "We have no test on bands as narrow as its holes', whose masses depend strongly on the functional, and whose real carriers often hop as small polarons, while in our tests the electrons' masses of 12 semiconductors were 8% off HSE06's."}, "notes": ["A carrier's mass is the harmonic mean over directions.", "The distance to the next band is the least at one k-point, among the states within 0.1 eV of the edge.", "Coordinates of k are in the reciprocal axes of the conventional cell.", "The remaining notes are on the crystal's structure and ground state.", "The gap of a halide in r²SCAN+rVV10 is typically 25 to 35% too narrow, by our tests."], "caution": "The crystal's structure or ground state is in some doubt; see the notes after the results.", "structure": {"cell": {"a": 5.932, "b": 7.268, "c": 8.961, "alpha": 84.02, "beta": 103.74, "gamma": 100.72}, "sites": [["Cs", "1a", 0, 0, 0], ["Y", "1b", 0, 0, 0.5], ["Ge", "2i", 0.4438, 0.6304, 0.3061], ["Cl", "2i", 0.0892, 0.7154, 0.3619], ["Cl", "2i", 0.2039, 0.2505, 0.3282], ["Cl", "2i", 0.3056, 0.628, 0.0515], ["Cl", "2i", 0.3853, 0.0213, 0.7235]], "relaxed_in": "r²SCAN+rVV10", "starting_structure": "a calculated one from the Alexandria database"}, "values": {"electron_mass_mₑ": 1.2, "electron_masses_by_direction_mₑ": {"at 12° from a": 0.5, "at 3° from [111]": 2.3, "at 7° from [01−1]": 10}, "electron_density_of_states_mass_mₑ": 1.9, "effective_density_of_conduction_states_at_300_K_per_cm3": 6.6e+19, "conduction_bottom_at": "zone-boundary point k = (0.5, 0, 0)", "distance_to_the_next_conduction_band_eV": 0.37, "hole_mass_mₑ": 3.6, "hole_masses_by_direction_mₑ": {"at 7° from [110]": 1.8, "at 8° from [1−10]": 5.9, "at 6° from the normal to the ab plane": 8.6}, "hole_density_of_states_mass_mₑ": 5.5, "effective_density_of_valence_states_at_300_K_per_cm3": 3.2e+20, "valence_top_at": "zone-boundary point k = (0.5, 0, 0)", "distance_to_the_next_valence_band_eV": 0.01}, "ground_state": {"method": "r²SCAN+rVV10", "program": "dft", "energy_above_hull_meV_per_atom": 65, "magnetic_order": "none"}, "notes_on_the_results": {"notes": ["The remaining notes are on the crystal's structure and ground state.", "The crystal's relaxation moved far from the starting structure."]}, "run_times": {"this_property": ["r²SCAN+rVV10 single point with band energies, 5 runs (12 atoms, 30 k-points): from 18 s (bands at 295 k-points) to 36 s (bands at 320 k-points) on 16 vCPUs (Intel Xeon), summing to 2.1 min.", "r²SCAN+rVV10 single point with band energies (12 atoms, 30 k-points, bands at 1 k-point): 13 s on 4 vCPUs (Intel Xeon).", "BoltzTraP2, band interpolation and Boltzmann transport (12 atoms, 4 bands, 600 irreducible k-points): 7 s on 4 vCPUs (AMD EPYC).", "Together these used 34 vCPU-minutes."]}}